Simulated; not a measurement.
{"formula": "Sc2SbTe", "space_group": "P6_3/mmc", "property": "plasma frequency and Fermi velocity", "method": {"name": "r²SCAN+rVV10", "program": "The DFT code and BoltzTraP2 26.3.1", "known_error": "In our tests on 28 metals, its plasma frequencies missed the measured ones by 13% in the median and were mostly too high, most of all in the magnets Fe and FeSn, at 1.7 and 2.6 times the measured."}, "notes": ["BoltzTraP2 interpolated the bands from 208 irreducible k-points. The sums over the Fermi surface are at 300 K, without spin–orbit coupling. The plasma frequency is Drude's, unscreened. All electrons are taken to have one mean free path λ, which isn't calculated. Correlations that make electrons heavier are left out."], "caution": "The crystal's structure or ground state is in some doubt; see the notes after the results.", "structure": {"cell": {"a": 4.134, "c": 13.643}, "sites": [["Sc", "4f", "1/3", "2/3", 0.6175], ["Sb", "2a", 0, 0, 0], ["Te", "2c", "1/3", "2/3", 0.25]], "relaxed_in": "r²SCAN+rVV10", "starting_structure": "a calculated one, made by putting other elements into a structure from the Materials Project or the Crystallography Open Database and relaxing it with the learned potential PET-OMat"}, "values": {"plasma_frequency_eV": 3.2, "rms_fermi_velocity_1e5_m_per_s": 3.97, "resistivity_times_mean_free_path_1e-16_ohm_m2": 20.1, "lowest_plasma_frequency_eV": 2.04, "highest_plasma_frequency_eV": 3.64, "resistivity_times_mean_free_path_along_best_axis_1e-16_ohm_m2": 15.9, "resistivity_times_mean_free_path_along_worst_axis_1e-16_ohm_m2": 42.2}, "ground_state": {"method": "r²SCAN+rVV10", "program": "dft", "energy_above_hull_meV_per_atom": 0, "magnetic_order": "none"}, "notes_on_the_results": {"notes": ["The plasma frequency is 3.64 eV in the ab plane and 2.04 along c, with a root mean square of 3.20.", "The resistivity times λ is 15.9 × 10⁻¹⁶ Ω m² in the ab plane and 42.2 along c, with a harmonic mean of 20.1.", "The remaining notes are on the crystal's structure and ground state.", "Learned potentials relaxed some other structures of this formula and put them higher, and DFT didn't calculate them, so one may still be lower."]}, "run_times": {"this_property": ["r²SCAN+rVV10 single point with band energies (8 atoms, 300 k-points, bands at 48 k-points): 14 s on 4 vCPUs (AMD EPYC).", "r²SCAN+rVV10 single point with band energies, 4 runs (8 atoms, 300 k-points): from 6 s (bands at 90 k-points) to 15 s (bands at 320 k-points) on 16 vCPUs (AMD EPYC), summing to 44 s.", "BoltzTraP2, band interpolation and Boltzmann transport, 3 runs (8 atoms): from 3 s (6 bands, 48 irreducible k-points) to 4 s (5 bands, 208 irreducible k-points) on 4 vCPUs (AMD EPYC), summing to 10 s.", "Together these used 13 vCPU-minutes."]}}